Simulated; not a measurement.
{"formula": "C6H6F4N2O3", "space_group": "P2_1", "property": "band gap", "method": {"name": "HSE06, without phonons or spin–orbit coupling, but for the values that name the coupling", "program": "dft", "known_error": "In our tests on crystals of molecules or rare-gas atoms, HSE06's gap was 2 to 4.6 eV narrower than our G₀W₀'s and 3.8 narrower than one measured band gap, though 0.3 above one edge of absorption."}, "notes": ["Coordinates of k are in the reciprocal axes of the conventional cell."], "structure": {"cell": {"a": 5.275, "b": 6.641, "c": 11.757, "beta": 101.92}, "sites": [["C", "2a", 0.0593, 0, 0.1823], ["C", "2a", 0.0795, 0.6399, 0.1493], ["C", "2a", 0.1915, 0.8251, 0.1988], ["C", "2a", 0.2315, 0.8959, 0.6385], ["C", "2a", 0.3067, 0.3359, 0.9351], ["C", "2a", 0.3024, 0.726, 0.5652], ["H", "2a", 0.0202, 0.9051, 0.6208], ["H", "2a", 0.1376, 0.143, 0.2171], ["H", "2a", 0.2667, 0.0339, 0.95], ["H", "2a", 0.2849, 0.6361, 0.8967], ["H", "2a", 0.3078, 0.0361, 0.6097], ["H", "2a", 0.4994, 0.9117, 0.7814], ["O", "2a", 0.1857, 0.4732, 0.1614], ["O", "2a", 0.3236, 0.8566, 0.7569], ["O", "2a", 0.4693, 0.8367, 0.0067], ["N", "2a", 0.1666, 0.1618, 0.9166], ["N", "2a", 0.1852, 0.5034, 0.8842], ["F", "2a", 0.2146, 0.7605, 0.451], ["F", "2a", 0.2025, 0.5488, 0.5898], ["F", "2a", 0.4351, 0.8167, 0.2595], ["F", "2a", 0.4378, 0.2005, 0.4183]], "relaxed_in": "r²SCAN+rVV10", "starting_structure": "a measured one from the Crystallography Open Database"}, "values": {"band_gap_eV": 4.36, "gap_type": "direct", "valence_top_at": "Γ", "conduction_bottom_at": "Γ", "least_direct_gap_eV": 4.36, "band_gap_with_spin_orbit_eV": 4.36}, "ground_state": {"method": "r²SCAN+rVV10", "program": "dft", "energy_above_hull_meV_per_atom": 202, "band_gap_eV": 3.44, "magnetic_order": "none"}, "notes_on_the_results": {"notes": ["The valence bands are as high at the zone-boundary point k = (0, 0, 0.5), to within 0.01 eV.", "Spin–orbit coupling doesn't change the gap in r²SCAN on this structure, and so is taken not to change HSE06's.", "The remaining notes are on the crystal's structure and ground state.", "Its volume ends 6% smaller than in the measured structure from which it began. The calculation leaves out thermal and zero-point expansion."]}, "run_times": {"this_property": ["HSE06 single point with band energies (42 atoms, 16 k-points, bands at 5 k-points): 48 s on 16 vCPUs (AMD EPYC).", "r²SCAN single point (42 atoms, 30 k-points): 24 s on 4 vCPUs (AMD EPYC).", "r²SCAN single point (42 atoms, 108 k-points): 18 s on 16 vCPUs (AMD EPYC).", "r²SCAN single point with band energies, 2 runs (42 atoms, 30 k-points): 13 s (bands at 22 k-points) and 39 s (bands at 82 k-points) on 16 vCPUs.", "r²SCAN+SOC single point with band energies (42 atoms, 30 k-points, with a search for the band edges over many further k-points): 1.7 min on 16 vCPUs (AMD EPYC).", "Together these used 61 vCPU-minutes.", "Of these, the runs added for a study of the band edges with spin–orbit coupling (methods run: r²SCAN, r²SCAN+SOC) used 48 vCPU-minutes.", "A calculation may also rest on runs that weren't added for it."]}}